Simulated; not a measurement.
{"formula": "La8RhGe5", "space_group": "I-4", "property": "plasma frequency and Fermi velocity", "method": {"name": "r²SCAN", "program": "The DFT code and BoltzTraP2 26.3.1", "known_error": "In our tests on 28 metals, its plasma frequencies missed the measured ones by 13% in the median and were mostly too high, most of all in the magnets Fe and FeSn, at 1.7 and 2.6 times the measured."}, "notes": ["BoltzTraP2 interpolated the bands from 192 irreducible k-points. The sums over the Fermi surface are at 300 K, without spin–orbit coupling. The plasma frequency is Drude's, unscreened. All electrons are taken to have one mean free path λ, which isn't calculated. Correlations that make electrons heavier are left out.", "These are the figures of the magnetic order that is given, and can change much with that order."], "caution": "The crystal's structure or ground state is in some doubt; see the notes after the results.", "values": {"plasma_frequency_eV": 0.87, "rms_fermi_velocity_1e5_m_per_s": 1.43, "resistivity_times_mean_free_path_1e-16_ohm_m2": 104, "lowest_plasma_frequency_eV": 0.56, "highest_plasma_frequency_eV": 1.28, "resistivity_times_mean_free_path_along_best_axis_1e-16_ohm_m2": 54.9, "resistivity_times_mean_free_path_along_worst_axis_1e-16_ohm_m2": 188, "spin_polarisation_of_current_percent": -27}, "structure": {"cell": {"a": 9.267, "c": 9.494}, "sites": [["La", "8g", 0.0624, 0.3002, 0.9437], ["La", "8g", 0.0668, 0.1838, 0.3161], ["Rh", "2a", 0, 0, 0], ["Ge", "2c", 0, 0.5, 0.25], ["Ge", "8g", 0.1205, 0.251, 0.6257]], "relaxed_in": "r²SCAN", "starting_structure": "a calculated one from the Alexandria database"}, "ground_state": {"method": "r²SCAN", "program": "dft", "energy_above_hull_meV_per_atom": 37, "magnetic_order": "ferromagnetic", "kind_of_order_is_decided_in_this_method": false}, "notes_on_the_results": {"notes": ["The plasma frequency is 0.56 eV in the ab plane and 1.28 along c, with a root mean square of 0.87.", "The resistivity times λ is 188 × 10⁻¹⁶ Ω m² in the ab plane and 54.9 along c, with a harmonic mean of 104.", "The mean plasma frequency is 0.53 eV for the majority spin and 0.69 eV for the minority spin, which add in squares. In these sums the two spins have 0.23 and 0.18 states per eV and atom, with root-mean-square velocities of 1.16 and 1.72 × 10⁵ m/s. With one relaxation time, the current's spin polarisation is 27%, in favour of the minority spin.", "The remaining notes are on the crystal's structure and ground state.", "The magnetic order is undecided, since no order with opposed spins was tried. DFT often gives a metal weak moments that the real one lacks, so this one's may not be real."]}, "run_times": {"this_property": ["r²SCAN single point with band energies, 5 runs (14 atoms, 6×6×6 k-mesh, spin-polarised): from 54 s (bands at 32 k-points) to 2.9 min (bands at 320 k-points) on 16 vCPUs (AMD EPYC), summing to 9.6 min.", "BoltzTraP2, band interpolation and Boltzmann transport, 3 runs (14 atoms): from 3 s (13 bands, 32 irreducible k-points) to 5 s (14 bands, 192 irreducible k-points) on 4 vCPUs (AMD EPYC), summing to 11 s.", "Together these used 2.6 vCPU-hours."]}}